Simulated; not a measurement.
{"what": "The passage of one Ag atom through monolayer 1H-MoSe₂ with one Mo vacancy.", "series": ["Metals through monolayer 1H-MoSe₂ with one Mo vacancy (the metal changes)", "Ag through openings in monolayer 1H-MoSe₂ (the opening changes)", "Ag through sheets with one metal vacancy (the sheet changes)"], "method": "Plane-wave PAW DFT in our DFT code, with a smooth cutoff about 450 eV, Gaussian smearing of 0.01 eV, a dipole correction and a search for lower electronic states at each minimum and top. Structures, and every value that names no other method, are from r²SCAN+rVV10 on Γ alone, at its own lattice constant. The values of HSE06+rVV10, rev-vdW-DF2, RPBE are single points at those structures, and not their own minima or saddles. HSE06's rVV10 has our DFT code's own fitted damping. RPBE has no dispersion. Each value under energies includes the change that r²SCAN+rVV10 gave on a Γ-centred 3×3 k-mesh. The periodic cell is neutral, with one guest, and the sheet free-standing, with no substrate, metal film or field. Energies are static, with no zero-point or thermal terms, and with collinear spin and no spin–orbit coupling.", "search": "The learned potential PET-MAD-S 1.6 proposed the structures: it dropped the atom on up to ten spots of each face (or of one, where they're alike) and put it at 16 random places in the sheet, all within 2.5 Å of the defect's middle. The minima and tops given here were then relaxed in r²SCAN+rVV10, with every atom free and the cell fixed, the tops by a climbing elastic band. The atom was also dropped into the widest channel in r²SCAN+rVV10 itself. The path is the lowest over all those hops, which may be joined through copies by symmetry. Hops that looked far lower than the highest weren't climbed. No path was tried on which the atom stays behind in place of one of the sheet's, so a lower route may exist. The landings and the path were chosen on the coarser k-mesh. In choosing the deepest minimum, one more within 0.15 eV of the lowest was also compared on the finer one.", "lab_check": "The barriers are unchecked, as we found no measured one for a metal's passage through a known opening. Against related measurements, mostly on supported sheets or bulk crystals, r²SCAN+rVV10 missed two of our marks. Taking a top under the free atom's energy plus 0.3 eV as passable, it gave 4 of 5 reported outcomes (3 of them inferred with DFT's help), but not the only one that was blocked, Au at bilayer silica. For K on graphene it gave a binding 46% (0.46 eV) stronger, and a height just over 7% lower, than those on graphite, against marks of 25% and 7%. It met our marks on 6 bond lengths in graphene's holes (1.2% off on average; 4 are EXAFS fits of N-doped carbon powders) and on adatoms' sites and magnetism (5 of 6 right, but not Co's site).", "known_errors": "The search can miss a lower path or minimum. A second one, with other random starts and twice the effort, moved 5 of 58 random cases' barriers by over 0.1 eV: one down by 0.4 eV (53%), and four up by 8 to 14%. Another learned potential led DFT to a barrier over 0.1 eV lower in 2 of 27 (by 4 to 5%), and to such a deeper minimum in 1 of 28 (by 7% of its binding). Cells about twice as large moved 10 barriers by 0.05 eV on average (1.5% of their mean, but 45% of the smallest), and their binding energies by up to 7%, though the cases that depend most on the k-mesh weren't among them. In 4 cases VASP, on the same structures, differed by up to 0.02 eV in the barrier (at most 8%) and up to 0.13 eV in the binding energy (29% of that one).", "definitions": "A minimum counts if the guest has pulled none of the sheet's atoms from its place and lies within 3.3 Å of the defect's axis, or else only where no other was found. A landing is the lowest such one that an atom dropped from that side relaxed into, which can lie within the sheet, or at which the proposed paths stopped at over 2.2 Å from the middle on that side, if the way from there has the same top. A barrier is the path's top over that landing, so it leaves out the energy to get away again afterwards. The binding energy is the free atom's and the empty sheet's, less that of the deepest minimum that counts, which needn't lie on the path. A height is over the sheet's middle plane, as that lies about the atom. The solid metal is fcc Ag.", "empty_sheet": {"cell": "Mo26Se54", "unstrained_lattice_constant_A": 3.304, "faces_are_alike": true, "widest_straight_channel_radius_to_the_nuclei_A": 1.9, "cell_moment_muB": {"r²SCAN+rVV10": 4.0, "HSE06+rVV10": 4.0, "rev-vdW-DF2": 4.0, "RPBE": 4.0}, "highest_filled_and_lowest_empty_level_from_the_upper_vacuum_eV": {"r²SCAN+rVV10": [-5.33, -4.96], "HSE06+rVV10": [-5.62, -4.79]}, "about": "This is the lowest form that was found from starts near the plain cut. One whose atoms have hopped to other sites could be lower.", "largest_move_as_the_opening_relaxed_A": 0.11}, "free_atom_moment_muB": {"r²SCAN+rVV10": 1.0, "HSE06+rVV10": 1.0, "rev-vdW-DF2": 1.0, "RPBE": 1.0}, "outcome": "From above the atom relaxes as far as it does from below, so no barrier was found on the way in. What holds it back is the depth of its minimum. In r²SCAN+rVV10 the opening holds the atom 2.9 eV more tightly than the perfect sheet does, so getting away costs more than passing.", "energies": {"barrier_from_above_eV": {"r²SCAN+rVV10": 0.0}, "binding_energy_eV": {"r²SCAN+rVV10": 3.7, "HSE06+rVV10": 3.78, "rev-vdW-DF2": 3.03, "RPBE": 2.12}, "deepest_minimum_over_the_solid_metal_eV": {"r²SCAN+rVV10": -0.54}, "deepest_minimum_over_an_adatom_on_the_perfect_sheet_eV": {"r²SCAN+rVV10": -2.86, "HSE06+rVV10": -3.05, "rev-vdW-DF2": -2.34, "RPBE": -1.96}}, "agreement": {"binding_energy": "The 4 functionals span 1.66 eV (45% of r²SCAN+rVV10's value), and agree on the sign."}, "landing_from_above": {"height_A": 0.04, "nearest_neighbours_A": {"Se": [2.59, 2.6, 2.63, 2.64, 2.8], "Mo": [3.18]}, "guest_hirshfeld_moment_muB": 0.26, "guest_bader_charge_e": 0.35, "largest_move_of_a_sheet_atom_A": 0.29, "cell_moment_muB": {"r²SCAN+rVV10": 3.0, "HSE06+rVV10": 5.0, "rev-vdW-DF2": 3.0, "RPBE": 3.0}, "highest_filled_and_lowest_empty_level_from_the_upper_vacuum_eV": {"r²SCAN+rVV10": [-5.13, -4.86], "HSE06+rVV10": [-5.46, -4.83]}}, "deepest_minimum": {"height_A": -0.0, "nearest_neighbours_A": {"Se": [2.65, 2.65, 2.65, 2.65, 2.65, 2.65]}, "guest_hirshfeld_moment_muB": 0.41, "guest_bader_charge_e": 0.36, "largest_move_of_a_sheet_atom_A": 0.24, "cell_moment_muB": {"r²SCAN+rVV10": 5.0, "HSE06+rVV10": 5.0, "rev-vdW-DF2": 5.0, "RPBE": 5.0}, "highest_filled_and_lowest_empty_level_from_the_upper_vacuum_eV": {"r²SCAN+rVV10": [-5.27, -4.75], "HSE06+rVV10": [-5.58, -4.55]}}, "structures": {"about": "Cartesian positions in Å, from r²SCAN+rVV10, of the guest and of 24 of the sheet's atoms about its way.", "cell": [[14.866, 8.583, 0.0], [-14.866, 8.583, 0.0], [0.0, 0.0, 17.0]], "empty": ["Mo 3.31 0.01 0.00", "Se 4.94 -0.96 1.66", "Se 4.94 -0.96 -1.66", "Se -3.25 1.88 1.64", "Se -3.25 1.88 -1.64", "Se 1.57 -0.91 1.59", "Se 1.57 -0.91 -1.59", "Mo -1.61 2.92 0.00", "Se 0.03 1.91 1.59", "Se 0.03 1.91 -1.59", "Se -1.64 4.80 1.67", "Se -1.64 4.80 -1.67", "Mo 1.69 2.92 0.00", "Se 3.31 1.91 1.66", "Se 3.31 1.91 -1.66", "Se 1.66 4.81 1.67", "Se 1.66 4.81 -1.67", "Mo -1.68 -2.93 0.00", "Se 0.00 -3.82 1.66", "Se 0.00 -3.82 -1.66", "Mo 1.65 -2.88 0.00", "Mo -3.33 -0.07 0.00", "Se -1.64 -0.98 1.59", "Se -1.64 -0.98 -1.59"], "landing_from_above": ["Ag 0.12 0.21 0.04", "Mo 3.37 -0.02 0.01", "Se 4.99 -0.97 1.68", "Se 4.98 -0.97 -1.66", "Se -3.25 1.87 1.62", "Se -3.25 1.87 -1.64", "Se 1.75 -1.01 1.71", "Se 1.72 -0.99 -1.68", "Mo -1.60 2.93 0.00", "Se 0.03 2.15 1.76", "Se 0.03 2.12 -1.73", "Se -1.65 4.83 1.66", "Se -1.65 4.83 -1.66", "Mo 1.69 2.97 0.01", "Se 3.31 1.92 1.66", "Se 3.30 1.91 -1.63", "Se 1.68 4.86 1.68", "Se 1.67 4.84 -1.67", "Mo -1.73 -2.94 -0.01", "Se -0.01 -3.81 1.64", "Se 0.00 -3.81 -1.65", "Mo 1.69 -2.91 0.00", "Mo -3.35 -0.09 -0.02", "Se -1.78 -1.06 1.67", "Se -1.80 -1.07 -1.71"], "deepest_minimum": ["Ag 0.00 0.00 0.00", "Mo 3.39 -0.03 0.00", "Se 5.00 -0.98 1.67", "Se 5.00 -0.98 -1.67", "Se -3.30 1.90 1.64", "Se -3.30 1.90 -1.64", "Se 1.77 -1.02 1.68", "Se 1.77 -1.02 -1.69", "Mo -1.67 2.95 0.00", "Se 0.00 2.04 1.68", "Se 0.00 2.04 -1.68", "Se -1.66 4.82 1.67", "Se -1.66 4.82 -1.67", "Mo 1.67 2.95 0.00", "Se 3.30 1.90 1.64", "Se 3.30 1.90 -1.64", "Se 1.66 4.82 1.67", "Se 1.66 4.82 -1.67", "Mo -1.72 -2.92 0.00", "Se 0.00 -3.81 1.64", "Se 0.00 -3.81 -1.64", "Mo 1.72 -2.92 0.00", "Mo -3.39 -0.03 0.00", "Se -1.77 -1.02 1.68", "Se -1.77 -1.02 -1.68"]}, "run_times": ["relaxation with r²SCAN+rVV10 in our DFT code (3 atoms): 7 s on 8 vCPUs (AMD EPYC).", "starting structures, relaxed by the learned potential PET-MAD-S 1.6 (80 atoms): 45 s on 4 vCPUs (AMD EPYC).", "r²SCAN+rVV10 relaxations in our DFT code, with searches for lower electronic states, 26 runs (80 to 81 atoms): 198 to 965 s each on 16 vCPUs (AMD EPYC, Intel Xeon).", "a search for resting places and paths, by the learned potential PET-MAD-S 1.6 (81 atoms): 209 s on 8 vCPUs (AMD EPYC).", "single points in our DFT code, with searches for lower electronic states, by r²SCAN+rVV10, rev-vdW-DF2, RPBE, 5 runs (1 to 81 atoms): 30 to 2,806 s each on 16 vCPUs (AMD EPYC, Intel Xeon 6975P-C).", "HSE06+rVV10 single point in our DFT code, started from r²SCAN+rVV10's, with searches for lower electronic states, 3 runs (80 to 81 atoms): 68 to 97 s each on one H200.", "HSE06+rVV10 single point in our DFT code, started from r²SCAN+rVV10's, with searches for lower electronic states (1 atoms): 14 s on one H100.", "r²SCAN+rVV10 relaxation of the solid metal in our DFT code (1 atoms): 7 s on 8 vCPUs (AMD EPYC)."]}